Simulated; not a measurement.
{"formula": "BaY2O4", "space_group": "Pnma", "property": "large polarons", "method": {"name": "r²SCAN, by Fröhlich's model and Feynman's solution of it, from the band masses, the Born charges and the vibrations at Γ", "program": "dft", "known_error": "In our tests on six simple semiconductors and halides, the electrons' coupling lay within 20% of the value that follows from measurements in five (listed by Devreese, arXiv:cond-mat/0004497) and was half of it in CuCl (whose measured phonon we took from memory), and holes, edges of d or f bands and compounds of Pb, Bi or Po weren't tested."}, "notes": ["Masses are in electron masses, at the polar phonons' energy from each band edge, and α is the Fröhlich coupling. The model leaves out short-range forces, which can trap a carrier whatever its α.", "The remaining notes are on the crystal's structure and ground state.", "The gap in r²SCAN is typically 20 to 30% too narrow, by our tests."], "caution": "The crystal's structure or ground state is in some doubt; see the notes after the results.", "values": {"electron_frohlich_coupling": 2.4, "electron_polaron_binding_meV": 159, "electron_polaron_mass_m_e": 1.1, "hole_frohlich_coupling": 4.9, "hole_polaron_binding_meV": 339, "hole_polaron_mass_m_e": null, "mean_longitudinal_polar_phonon_meV": 64}, "structure": {"cell": {"a": 10.412, "b": 3.455, "c": 12.126}, "sites": [["Ba", "4c", 0.2468, 0.25, 0.149], ["Y", "4c", 0.0736, 0.25, 0.3888], ["Y", "4c", 0.078, 0.25, 0.8911], ["O", "4c", 0.0709, 0.25, 0.5742], ["O", "4c", 0.2906, 0.25, 0.8406], ["O", "4c", 0.384, 0.25, 0.5183], ["O", "4c", 0.4814, 0.25, 0.283]], "relaxed_in": "r²SCAN", "starting_structure": "a calculated one from the Materials Project"}, "ground_state": {"method": "r²SCAN", "program": "dft", "energy_above_hull_meV_per_atom": 0, "magnetic_order": "none"}, "notes_on_the_results": {"notes": ["ε∞ is 4.01 and ε₀ is 17.9, and 1/ε∞ − 1/ε₀, as a mean over directions, is 0.194. The longitudinal polar modes that screen most lie at about 69 meV.", "Electrons, at Γ: the conductivity mass is 0.67, and α uses ⟨√m⟩² = 0.71. Summed over the polar modes, α is 2.40, and with a mean phonon of 64 meV the length √(ħ/2mω) is 9.2 Å. The polaron is bound by 159 meV, and its mass is 1.1.", "Holes, at Γ: the conductivity mass is 3.3, and α uses ⟨√m⟩² = 3.0, over 2 bands. Summed over the polar modes, α is 4.90, and with a mean phonon of 64 meV the length √(ħ/2mω) is 4.5 Å. The polaron is bound by 339 meV, and its mass is 13. The bands' mixing, which is left out, would make the polaron heavier. By direction and band, the masses run from about 1.9 to 9.9 or more, so one mass stands for them only roughly. So heavy a carrier, with so short a length, may really be a small polaron, which this model doesn't describe. The band is no ellipsoid, and by a rough estimate its warping could change the polaron's mass by over a fifth. So the polaron's mass counts as no value.", "Each band within 0.12 eV of an edge is calculated out to 0.4 Å⁻¹ from it, and interpolated smoothly between the calculated directions. The conductivity mass is from the carriers' mean squared speed in those bands, by Boltzmann's weights. Their kT is set to two fifths of the phonons' energy, so that a parabolic band's current would be carried at that energy.", "For the coupling and the range of masses, a band is taken as a parabola in each direction, which understates α and the polaron's mass where it flattens further out. Where it doesn't reach the phonons' energy, the parabola is fitted where it comes nearest to that, and is rough. In the coupling, a split-off band counts by its Boltzmann factor at 300 K, or is left out if it's over 0.04 eV away and flat in some direction. A polaron's mass is the conductivity mass times the factor that Feynman's whole solution gives for the ellipsoid that best fits its band.", "The remaining notes are on the crystal's structure and ground state.", "Learned potentials relaxed some other structures of this formula and put them higher, and DFT didn't calculate them, so one may still be lower."]}, "run_times": {"this_property": ["r²SCAN DFPT Γ-point phonons, permittivity and Born charges with their ground state (28 atoms, 24 k-points, 24-point k-mesh for the field's response in a reduced basis): 6.9 min on 16 vCPUs (AMD EPYC).", "r²SCAN single point with band energies (28 atoms, 24 k-points, bands at 56 k-points): 12 s on 16 vCPUs (AMD EPYC).", "Together these used 1.9 vCPU-hours."]}}